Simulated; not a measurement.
{"formula": "La2FeNiSi4", "space_group": "Amm2", "property": "magnetic moments under pressure", "method": {"name": "r²SCAN, from cells of slightly less and more volume with the shape and atoms relaxed, at 0 K", "program": "dft", "known_error": "In our tests of r²SCAN on three strongly magnetic metals, the net moment's fall with pressure was within 12% of the measured one in two of them, but three times too small in YFe₂, and in 29 crystals whose d ln m/d ln V was 1 or more, another meta-GGA found no magnetic order in half, and typically differed by a factor of two in the rest."}, "notes": ["The remaining notes are on the crystal's structure and ground state.", "r²SCAN puts the magnetic metals Cr, Fe and Co too low in energy beside many of their compounds, so one that has been made can seem unstable, most of all where that element is among its competing phases.", "r²SCAN can give a metal moments that are too large, or that the real one lacks, and can choose the wrong order."], "values": {"log_moment_slope_with_log_volume": 1.39, "hydrostatic_bulk_modulus_GPa": 104}, "structure": {"cell": {"a": 4.085, "b": 4.226, "c": 16.977}, "sites": [["La", "2a", 0, 0, 0], ["La", "2b", 0.5, 0, 0.2125], ["Fe", "2a", 0, 0, 0.3558], ["Ni", "2b", 0.5, 0, 0.8564], ["Si", "2a", 0, 0, 0.6434], ["Si", "2a", 0, 0, 0.7926], ["Si", "2b", 0.5, 0, 0.4198], ["Si", "2b", 0.5, 0, 0.5679]], "relaxed_in": "r²SCAN", "starting_structure": "a calculated one from the Open Quantum Materials Database"}, "ground_state": {"method": "r²SCAN", "program": "dft", "energy_above_hull_meV_per_atom": 38, "magnetic_order": "antiferromagnetic"}, "notes_on_the_results": {"notes": ["With 2% less and more volume (steps of 0.02 in ln V), and the shape and atoms relaxed, in the same magnetic order, the pressure changes by +2.17 and −1.98 GPa, which is a bulk modulus of 104 GPa. Each 1% of volume changes a by 0.30%, b by 0.34% and c by 0.35%.", "The integral of the spin density's size, which is 0.34 μB per atom, changes by −2.86% when squeezed and by +2.70% when stretched, so d ln m/d ln V is 1.39."]}, "run_times": {"this_property": ["r²SCAN relaxation in a fixed cell, 7 runs (16 atoms, 288 k-points, spin-polarised): from 64 s (3 steps) to 3.8 min (4 steps) on 16 vCPUs, summing to 18 min."]}}